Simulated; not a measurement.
{"formula": "Sb2Se3", "space_group": "Pnma", "property": "point defect", "of": {"defect": "Br on Se's site", "site": ["Se", "4c", 0.2104, 0.25, 0.306]}, "method": {"name": "HSE06 supercell at one k-point, with the atoms relaxed from where r²SCAN+rVV10 left them after a search in PBEsol, and corrected for its size, with r²SCAN+rVV10's changes of energy in a larger supercell of 120 atoms", "program": "VASP 6.6.1, with our DFT code for the band gap and the permittivities, and pydefect 0.10.1 for the correction", "known_error": "Twenty donors' levels were 0.13 eV from measured ones on average, but the eight deeper than 0.1 eV were 0.3 off and the worst 1.2; those tests had no larger supercell and no relaxation in the hybrid."}, "notes": ["Only the nearest neighbours are listed, so longer bonds may be left out. An element's sites are numbered in the order in which the structure lists them.", "The remaining notes are on the crystal's structure and ground state.", "Without spin–orbit coupling, a narrow gap in r²SCAN+rVV10 of a compound of Sb, Te, Hg or Tl can be too wide as well as too narrow."], "values": {"host_band_gap_eV": 1.45, "stable_charges": [1, -1], "transition_levels": [{"charges": "+1/-1", "above_valence_band_eV": 1.25, "below_conduction_band_eV": 0.2}]}, "structure": {"cell": {"a": 12.011, "b": 3.989, "c": 11.603}, "sites": [["Sb", "4c", 0.0302, 0.25, 0.1709], ["Sb", "4c", 0.3552, 0.25, 0.9615], ["Se", "4c", 0.0531, 0.25, 0.6287], ["Se", "4c", 0.2104, 0.25, 0.306], ["Se", "4c", 0.3721, 0.25, 0.5542]], "relaxed_in": "r²SCAN+rVV10", "starting_structure": "a measured one from the Crystallography Open Database"}, "ground_state": {"method": "r²SCAN+rVV10", "program": "our DFT code", "energy_above_hull_meV_per_atom": 0, "magnetic_order": "none"}, "notes_on_the_results": {"notes": ["Charges from +1 to −1 were calculated, in a supercell of 60 atoms whose images lie 11.6 Å apart. There, at one mean-value k-point, away from Γ, VASP relaxed 28 defect structures with PBEsol, and then, with r²SCAN+rVV10, the best at each charge that the defect held. A relaxation stops, often at its first step in the second functional, once it is predicted to gain under 4 meV more in the first or 8 meV in the second, and that gain is counted. One that runs out of steps may have up to 50 meV left. The size correction (after Kumagai and Oba) uses a static permittivity of 13 to 111 by axis. Each of three sites of Se had its own search through the charges. The numbers here are for the site Se2, on which the defect costs least in r²SCAN+rVV10, to within 0.05 eV, at a charge of −1.", "VASP then relaxed the perfect cell and two of the defect's structures in HSE06, on the same lattice but without dispersion forces. The perfect cell's atoms moved by up to 0.05 Å, which gained 0.25 eV, and the defect's structures were given the same moves beforehand. The valence-band top is the perfect cell's highest level, moved by r²SCAN's step from its k-point to the true top. The gap of 1.45 eV is HSE06's by our DFT code on r²SCAN's structure, plus the 0.04 eV by which relaxing widened it at the cell's k-point. These values leave out spin–orbit coupling, which narrows the ground state's gap by 0.08 eV.", "With r²SCAN+rVV10, VASP also relaxed the states that are stable or nearly so in a larger supercell, of 120 atoms whose images lie 16.7 Å apart, and corrected them likewise. That changed their energies by 0.00 eV at +1 and −0.02 eV at −1. HSE06 wasn't run in that cell, and its energies at those charges are given the same changes.", "As the Fermi level rises through the gap, the defect's charge goes from +1 to −1. (+1/−1) lies 1.25 eV above the valence-band top and 0.20 eV below the conduction-band bottom. It takes more than one electron at once (negative U), and there the charge 0 lies 0.20 eV higher by a hydrogen-like estimate.", "Counting from the valence-band top, the study from r²SCAN+rVV10's energies, in HSE06's gap of 1.41 eV on r²SCAN's structure, has (+1/−1) at 1.16 eV.", "At a charge of +1, it has 3 Sb at 2.87 to 3.06 Å, where Se had 3 Sb at 2.63 to 2.79 Å. At a charge of −1, it has 2 Sb at 2.81 to 3.15 Å, where Se had 3 Sb at 2.63 to 2.79 Å (of which 1 Sb is now 3.60 Å away), and 2 Sb atoms have moved 1.0 Å off their sites.", "The defect's own relaxation in HSE06 gained 0.02 eV at +1 and 0.13 eV at −1.", "At a charge of −1 the extra electrons spread widely from each of the search's usual starting structures that settled in PBEsol, whose conduction band lies too low. So four distorted starting structures were relaxed again at a k-point where that band lies 0.26 eV higher. The lowest structure that kept those electrons localised was relaxed in r²SCAN+rVV10 at the usual k-point, and kept them there too.", "The levels on the other sites are only for information, and are from r²SCAN+rVV10's energies in the first supercell, counted from HSE06's valence-band top. On Se3 it costs 0.01 eV less in mid-gap, and has (+1/−1) at 1.18 eV. On Se1 it costs 0.21 eV more in mid-gap, and has (+1/0) shallow, under 0.01 eV from the conduction-band bottom by a hydrogen-like model, though that isn't settled. On Se1 the levels aren't settled, since at a charge of −1 the whole cell rearranged. Started from the same rearrangement, the perfect supercell gains nothing that matters in PBEsol, so the rearrangement is the defect's own, and reaches too far for this cell. So a lower state on another site may have been missed."]}, "run_times": {"this_property": ["Our DFT code, r²SCAN single point (20 atoms, 20 k-points): 16 s on 4 vCPUs (AMD EPYC).", "Our DFT code, r²SCAN single point (20 atoms, 84 k-points): 13 s on 16 vCPUs (AMD EPYC).", "Our DFT code, r²SCAN single point with band energies, 3 runs (20 atoms, 20 k-points): from 10 s (bands at 41 k-points) to 18 s (bands at 59 k-points) on 16 vCPUs (AMD EPYC), summing to 44 s.", "Our DFT code, r²SCAN single point with band energies (20 atoms, 32 k-points, bands at 4 k-points): 24 s on 4 vCPUs (AMD EPYC).", "Our DFT code, HSE06 single point with band energies (20 atoms, 32 k-points, bands at 4 k-points): 4.3 min on 32 vCPUs (AMD EPYC).", "Our DFT code, r²SCAN DFPT Γ-point phonons, permittivity and Born charges with their ground state (20 atoms, 40 k-points, 240-point k-mesh for the density and further k-points of its own for the field's response): 8.1 min on 16 vCPUs (AMD EPYC).", "Our DFT code, r²SCAN DFPT Γ-point phonons with their ground state (20 atoms, 162 k-points): 3.9 min on 16 vCPUs (AMD EPYC).", "pydefect, finite-size charge corrections, 32 runs: 2 to 4 s each on 4 vCPUs, summing to 95 s.", "Its runs, timed or not, include those on the perfect crystal, and the semilocal search for the defect's structures."]}}